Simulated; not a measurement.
{"formula": "Y8PtP3Te4", "space_group": "R-3m", "property": "plasma frequency and Fermi velocity", "method": {"name": "r²SCAN+rVV10", "program": "The DFT code and BoltzTraP2 26.3.1", "known_error": "In our tests on 28 metals, its plasma frequencies missed the measured ones by 13% in the median and were mostly too high, most of all in the magnets Fe and FeSn, at 1.7 and 2.6 times the measured."}, "notes": ["BoltzTraP2 interpolated the bands from 417 irreducible k-points. The sums over the Fermi surface are at 300 K, without spin–orbit coupling. The plasma frequency is Drude's, unscreened. All electrons are taken to have one mean free path λ, which isn't calculated. Correlations that make electrons heavier are left out.", "These are the figures of the magnetic order that is given, and can change much with that order."], "caution": "The crystal's structure or ground state is in some doubt; see the notes after the results.", "structure": {"cell": {"a": 8.304, "c": 20.942}, "sites": [["Y", "6c", 0, 0, 0.2627], ["Y", "18h", 0.1671, 0.8329, 0.5956], ["Pt", "3a", 0, 0, 0], ["P", "9e", 0.5, 0, 0], ["Te", "3b", 0, 0, 0.5], ["Te", "9d", 0.5, 0, 0.5]], "relaxed_in": "r²SCAN+rVV10", "starting_structure": "a calculated one from the Alexandria database"}, "values": {"plasma_frequency_eV": 1.94, "rms_fermi_velocity_1e5_m_per_s": 2.82, "resistivity_times_mean_free_path_1e-16_ohm_m2": 40.6, "lowest_plasma_frequency_eV": 1.93, "highest_plasma_frequency_eV": 1.97, "resistivity_times_mean_free_path_along_best_axis_1e-16_ohm_m2": 38.9, "resistivity_times_mean_free_path_along_worst_axis_1e-16_ohm_m2": 41.5, "spin_polarisation_of_current_percent": -15}, "ground_state": {"method": "r²SCAN+rVV10", "program": "dft", "energy_above_hull_meV_per_atom": 53, "magnetic_order": "ferromagnetic", "kind_of_order_is_decided_in_this_method": false}, "notes_on_the_results": {"notes": ["The plasma frequency is 1.93 eV in the ab plane and 1.97 along c, with a root mean square of 1.94.", "The resistivity times λ is 41.5 × 10⁻¹⁶ Ω m² in the ab plane and 38.9 along c, with a harmonic mean of 40.6.", "The mean plasma frequency is 1.26 eV for the majority spin and 1.47 eV for the minority spin, which add in squares. In these sums the two spins have 0.24 and 0.24 states per eV and atom, with root-mean-square velocities of 2.59 and 3.02 × 10⁵ m/s. With one relaxation time, the current's spin polarisation is 15%, in favour of the minority spin.", "The remaining notes are on the crystal's structure and ground state.", "The magnetic order is undecided, since a rougher run with opposed spins, which are slight within the atomic spheres, ended near or below parallel spins and wasn't followed up. DFT often gives a metal weak moments that the real one lacks, so this one's may not be real."]}, "run_times": {"this_property": ["r²SCAN+rVV10 single point with band energies, 7 runs (16 atoms, 8×8×8 k-mesh, spin-polarised): from 34 s (bands at 32 k-points) to 3.3 min (bands at 320 k-points) on 16 vCPUs, summing to 13 min.", "BoltzTraP2, band interpolation and Boltzmann transport, 4 runs (16 atoms, 12 bands): from 3 s (32 irreducible k-points) to 4 s (417 irreducible k-points) on 4 vCPUs (AMD EPYC), summing to 14 s.", "Together these used 3.6 vCPU-hours."]}}